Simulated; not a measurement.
{"formula": "Li2BaV2O7", "space_group": "R32", "property": "effective masses", "method": {"name": "r²SCAN without spin–orbit coupling or phonons, as the bare bands' conductivity masses, averaged over each edge's carriers at 300 K", "program": "The DFT code and BoltzTraP2 26.3.1"}, "notes": ["A carrier's mass is the harmonic mean over directions.", "The distance to the next band is the least at one k-point, among the states within 0.1 eV of the edge.", "Coordinates of k are in the reciprocal axes of the conventional cell.", "The remaining notes are on the crystal's structure and ground state.", "In a chromate or an alkali metal's vanadate, the gap in r²SCAN can be too wide, as four were by 15 to 23% in our tests."], "caution": "Some of these results are doubtful; see the notes after them.", "values": {"electron_mass_mₑ": 4.2, "electron_masses_by_direction_mₑ": {"in the ab plane": 7.0, "along c": 2.4}, "electron_density_of_states_mass_mₑ": 6.1, "effective_density_of_conduction_states_at_300_K_per_cm3": 3.8e+20, "conduction_bottom_at": "near k = (0.04, 0, 0.17)", "distance_to_the_next_conduction_band_eV": 0.0, "hole_mass_mₑ": 7.7, "hole_masses_by_direction_mₑ": {"in the ab plane": 9.3, "along c": 5.8}, "hole_density_of_states_mass_mₑ": 14, "effective_density_of_valence_states_at_300_K_per_cm3": 1.3e+21, "valence_top_at": "near k = (0.04, 0, 0.17)", "distance_to_the_next_valence_band_eV": 0.03}, "structure": {"cell": {"a": 5.535, "c": 23.909}, "sites": [["Li", "6c", 0, 0, 0.2526], ["Ba", "3a", 0, 0, 0], ["V", "6c", 0, 0, 0.4256], ["O", "3b", 0, 0, 0.5], ["O", "18f", 0.0276, 0.4046, 0.0682]], "relaxed_in": "r²SCAN", "starting_structure": "a calculated one from the Alexandria database"}, "ground_state": {"method": "r²SCAN", "program": "dft", "energy_above_hull_meV_per_atom": 54, "magnetic_order": "none"}, "notes_on_the_results": {"notes": ["Two bands meet at the conduction bottom, to within 5 meV."], "on_the_method": {"known_error": "We have no test on bands as narrow as its electrons' and holes', whose masses depend strongly on the functional, and whose real carriers often hop as small polarons."}}, "run_times": {"this_property": ["r²SCAN single point with band energies, 3 runs (12 atoms, 49 k-points): from 10 s (bands at 2 k-points) to 16 s (bands at 35 k-points) on 4 vCPUs (Intel Xeon), summing to 39 s.", "r²SCAN single point with band energies, 4 runs (12 atoms, 49 k-points): from 14 s (bands at 96 k-points) to 35 s (bands at 320 k-points) on 16 vCPUs (Intel Xeon), summing to 94 s.", "BoltzTraP2, band interpolation and Boltzmann transport (12 atoms, 7 bands, 312 irreducible k-points): 17 s on 4 vCPUs (AMD EPYC).", "Together these used 29 vCPU-minutes."]}}